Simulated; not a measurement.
{"formula": "Na4Au2BiAs", "space_group": "Amm2", "property": "orbital make-up of the electronic states", "method": {"name": "r²SCAN, with Löwdin's projections of the states", "program": "our DFT code", "known_error": "In our tests on 61 crystals, our DFT code and VASP agreed within 0.05 eV on a centre and 1 point on a share nine times in ten, but another choice of orbitals often changes a share by 10 to 60% of itself, and typically moves a centre by 0.1 eV, or by 0.3 for an early metal's d and 0.7 for a metal's p."}, "notes": ["Our DFT code projects the states on free atoms' orbitals, made orthogonal by Löwdin's method, and our own script averages over energy, so counts and shares are approximate.", "A shell's centre is the mean energy of the middle 80% of its filled states, over all its element's atoms, and its marks are the means around their 10% and 90% points. Its count includes its share of the bonds, so a formally empty shell has one too.", "Energies are from the valence-band top, and states are counted down to −12 eV, or −17 for Bi 6s, Bi 6p, As 4s and As 4p. A shell may have gaps between its marks, so its centre is a mean and needn't be a level. Weight in a distant band can pull a mark far out, and the centre too.", "The shares of the highest filled and the lowest empty state are means over any states that are degenerate with them. Those within 0.3 eV can differ, since a flatter band nearby can outweigh that state.", "These states are calculated without spin–orbit coupling, which would split Au 5d and Bi 6p, and could mix or swap the make-up of the band edges.", "The remaining notes are on the crystal's structure and ground state.", "The ground state's two gaps alone don't show whether spin–orbit coupling has inverted the bands.", "Without spin–orbit coupling, the gap in r²SCAN of a compound of Pb, Bi or Po can be far wider than the real one, as it is in PbTe and Bi₂Te₃.", "With spin–orbit coupling a gap in r²SCAN is usually too narrow, unless the bands are inverted, so it needn't be nearer the real one than the gap without."], "caution": "Some of these results are doubtful; see the notes after them.", "structure": {"cell": {"a": 5.787, "b": 9.127, "c": 7.46}, "sites": [["Na", "4d", 0, 0.1744, 0], ["Na", "4e", 0.5, 0.1868, 0.315], ["Au", "4c", 0.2502, 0, 0.688], ["Bi", "2a", 0, 0, 0.3711], ["As", "2b", 0.5, 0, 0.9632]], "relaxed_in": "r²SCAN", "starting_structure": "a calculated one from the Open Quantum Materials Database"}, "values": {"filled_shells": {"Au 5d": {"electrons_per_atom": 9.8, "centre_eV": -4.09, "lower_mark_eV": -5.1, "upper_mark_eV": -2.8}, "Bi 6s": {"electrons_per_atom": 1.8, "centre_eV": -10.59, "lower_mark_eV": -11.1, "upper_mark_eV": -7.4}, "Bi 6p": {"electrons_per_atom": 4.3, "centre_eV": -1.69, "lower_mark_eV": -4.4, "upper_mark_eV": -0.5}, "As 4s": {"electrons_per_atom": 1.8, "centre_eV": -10.36, "lower_mark_eV": -11.1, "upper_mark_eV": -5.5}, "As 4p": {"electrons_per_atom": 4.3, "centre_eV": -2.07, "lower_mark_eV": -4.9, "upper_mark_eV": -0.6}}, "shares_within_0.3_eV_of_the_valence_band_top_percent": {"Bi 6p": 30, "Au 5d": 28, "As 4p": 25, "the rest": 16}, "shares_within_0.3_eV_of_the_conduction_band_bottom_percent": {"Bi 6p": 4, "As 4p": 4, "As 4s": 2, "Au 5d": 2, "Bi 6s": 1, "the rest": 88}, "shares_of_the_highest_filled_state_percent": {"Au 5d": 41, "Bi 6p": 22, "As 4p": 15, "the rest": 21}, "shares_of_the_lowest_empty_state_percent": {"As 4s": 4, "Au 5d": 1, "As 4p": 1, "Bi 6s": 1, "the rest": 93}}, "ground_state": {"method": "r²SCAN", "program": "our DFT code", "energy_above_hull_meV_per_atom": 11, "magnetic_order": "none"}, "notes_on_the_results": {"notes": ["The rest of the states lies in shells that aren't named, such as most elements' outer s, or in no orbital, as between the atoms. At the conduction-band bottom it is so large that the named shells are a poor description. Most metals' empty p shells aren't projected on, so their neighbours' counts and shares take in part of that weight."]}, "run_times": {"this_property": ["Our DFT code, r²SCAN single point with density of states (8 atoms, 5×5×5 k-mesh, 10×10×10 k-mesh for the density of states): 34 s on 16 vCPUs (Intel Xeon)."]}}